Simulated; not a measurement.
{"formula": "Ba2Bi2O2Se3", "space_group": "C2/m", "property": "quasiparticle band gap", "method": {"name": "G₀W₀ from r²SCAN, without phonons or spin–orbit coupling, but for the values that name the coupling", "program": "dft", "known_error": "In our tests on nine simple compounds of Tl, Pb or Bi, G₀W₀ from r²SCAN was 0.3 eV too wide on average with spin–orbit coupling."}, "notes": ["For the gap with spin–orbit coupling, each band edge is moved as the coupling moves it in r²SCAN.", "The DFT code gives the quasiparticle levels, and our own scripts extrapolate them in plane waves and k-points and interpolate them onto a denser mesh of k-points.", "Coordinates of k are in the reciprocal axes of the conventional cell."], "structure": {"cell": {"a": 13.905, "b": 4.18, "c": 9.781, "beta": 123.6}, "sites": [["Ba", "4i", 0.0989, 0, 0.3963], ["Bi", "4i", 0.3135, 0, 0.8668], ["O", "4i", 0.3138, 0, 0.6543], ["Se", "2a", 0, 0, 0], ["Se", "4i", 0.3611, 0, 0.2709]], "relaxed_in": "r²SCAN+rVV10", "starting_structure": "a measured one from the Crystallography Open Database"}, "values": {"band_gap_eV": 2.21, "gap_type": "indirect, but nearly direct", "valence_top_at": "zone-boundary point k = (1, 0, 0)", "conduction_bottom_at": "zone-boundary point k = (1, 0, −0.5)", "least_direct_gap_eV": 2.26, "least_direct_gap_at": "zone-boundary point k = (1, 0, 0)", "numerical_error_eV": 0.06, "quasiparticle_weight_at_valence_top": 0.76, "quasiparticle_weight_at_conduction_bottom": 0.79, "gap_between_the_same_states_in_r²SCAN_eV": 1.63, "gap_between_the_same_states_with_bare_exchange_eV": 6.2, "band_gap_with_spin_orbit_eV": 1.77, "gap_type_with_spin_orbit": "direct, or nearly so", "conduction_bottom_with_spin_orbit_at": "zone-boundary point k = (1, 0, 0)", "least_direct_gap_with_spin_orbit_eV": 1.77}, "ground_state": {"method": "r²SCAN+rVV10", "program": "dft", "energy_above_hull_meV_per_atom": 0, "band_gap_eV": 1.62, "band_gap_with_spin_orbit_eV": 1.18, "magnetic_order": "none"}, "notes_on_the_results": {"notes": ["G₀W₀ starts from r²SCAN without rVV10, whose gap on this structure is 1.63 eV.", "Other k-points, in another valley or along a flat band, lie so near an edge in energy that whether the gap is direct is too close to tell. Taken at face value, the conduction band is 0.05 eV higher at the zone-boundary point k = (1, 0, 0) than at the zone-boundary point k = (1, 0, −0.5).", "On 30 k-points, with the screening and the empty bands cut off at 100 eV, G₀W₀'s gap is an unconverged 2.06 eV. Extrapolating the mesh, from 16 and 30 points, changes that by 0.00 eV. Extrapolating the basis, by runs with harder PAW files and cutoffs of up to 260 eV on a coarser mesh, and by a remainder that is fitted to higher cutoffs in small cells, changes it by +0.15 eV. An edge lies between the mesh's points, where the correction is interpolated. The numerical error is about ±0.06 eV, mostly from the basis.", "The remaining notes are on the crystal's structure and ground state.", "The crystal's relaxation began in space group P2_1/c with 18 atoms in the primitive cell, and ended within 0.03 Å of the higher symmetry of space group C2/m."]}, "run_times": {"this_property": ["G₀W₀@r²SCAN quasiparticle energies with their ground state, 4 runs (9 atoms): from 11 s (3 k-points, 593 bands, 100 eV screening cutoff) to 41 s (3 k-points, 1,202 bands, 165 eV screening cutoff) on 4 vCPUs (AMD EPYC), summing to 99 s.", "G₀W₀@r²SCAN quasiparticle energies with their ground state, 2 runs (9 atoms): 17 s (30 k-points, 593 bands, 100 eV screening cutoff) and 23 s (3 k-points, 2,317 bands, 260 eV screening cutoff) on 16 vCPUs (AMD EPYC).", "r²SCAN+rVV10 single point with band energies, 2 runs (9 atoms, 48 k-points): 11 s (bands at 1 k-point) and 13 s (bands at 14 k-points) on 4 vCPUs (AMD EPYC).", "r²SCAN single point, 2 runs (9 atoms): 18 s (48 k-points) and 18 s (180 k-points) on 4 vCPUs.", "r²SCAN single point with band energies, 2 runs (9 atoms, 48 k-points): 11 s (bands at 20 k-points) and 25 s (bands at 90 k-points) on 4 vCPUs (AMD EPYC).", "r²SCAN+SOC single point with band energies (9 atoms, 48 k-points, with a search for the band edges over many further k-points): 19 s on 16 vCPUs (AMD EPYC).", "r²SCAN single point with band energies (9 atoms, 48 k-points, bands at 1 k-point): 10 s on 4 vCPUs (AMD EPYC).", "Together these used 29 vCPU-minutes."]}}